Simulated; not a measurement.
{"film": "amorphous InGaZnO₄ of low density (4.75 g/cm³)", "defect": "one added H", "series": "Added H atoms in amorphous InGaZnO₄ of low density (4.75 g/cm³), from site to site", "method": "Plane-wave PAW DFT in our DFT code, at the one k-point (¼, ¼, ¼) and at the film's own fixed lattice. r²SCAN found the structures, with the middle of a smooth cutoff at 330 eV in the searches and then at 540 eV. HSE06, DD-PBE0 and HISS are single points at those structures, at 510 eV. DD-PBE0 has 1/ε∞ = 0.337 of exact exchange, by the film's calculated ε∞, and HISS is a double range-separated hybrid. An even number of electrons was relaxed without spin, and then tested for a lower magnetic state in r²SCAN, but in the hybrids only at saddles with a narrow gap. \"HSE06, relaxed\" is no single point, but has each structure converged again in HSE06. At each charge DFT relaxed starting structures about the site, and for a full shell that stayed there a learned potential proposed more. The lowest form at the site was taken, which needn't be the lowest in the cell. Where hops were searched, it then settled, step by step, into any lower minimum that it reaches with its electrons kept, either over less than 0.2 eV or, if that minimum is no hop away, by a way no higher than its lowest hop. Values are for the settled form unless they say otherwise. H was searched throughout one sphere, of radius 3.5 Å about an O, so its forms lie at different places. At +1 it's a hydroxyl. At −1 it was searched as H⁻ on metal, and separately as a hydroxyl beside two electrons that metals trap within 4.2 Å of the H, and a level takes the lower of those in each method unless it says otherwise. That second search mostly began by drawing two metals together as the O between them made way. It had no learned potential, hops or settling, so how fast its form arises is unknown, and charge 0 wasn't started from it. A hop moves an O or H by over 1.5 Å to another site, or changes what an H is bonded to. It keeps any trapped electrons at every minimum and saddle on its way, and in r²SCAN has a barrier back of at least 0.15 eV. Its barrier is r²SCAN's highest saddle over the start, with no zero-point energy or correction for images. Where it has several, those within 0.1 eV of that one were tested too, and some lower ones, as where its prefactor is large. Its rate adds the waiting time over any of them that lengthens the wait by a quarter or more in some method. An untested one may still be the slowest. A rate is along that one way, and counts no time in any minimum but the start. A hop's end may fall further. A single hop may be undone, so these aren't the activation energies of diffusion. Climbing-image nudged elastic bands (NEBs) ran towards the likeliest neighbouring minima. A saddle was sought at each hump, and any that converged was relaxed down both sides, until saddles, or NEBs with no hump, joined the two ends, or a few rounds had run. The lowest hops found are given, with each sort of end in turn. Rates are from harmonic transition-state theory with quantum modes and no thermal expansion, times Skodje and Truhlar's tunnelling factor for a parabolic barrier. A prefactor is one saddle's rate divided by exp(−barrier/kT), so it includes the zero-point energy, which the barrier leaves out. Every method's rate has r²SCAN's prefactor, in which any other mode within 15 cm⁻¹ of zero counts as 15. The modes are the whole cell's, at the lower cutoff. Structures and charges are r²SCAN's. In, Ga and Zn count as bonded to O within 2.65, 2.35 and 2.5 Å, and to H within 2.45, 2.2 and 2.25. A bond to O is broken or made if it passes that by 0.15 Å on both sides. Coordinates are in Å from the O, the vacant site, the H or the middle of two H.", "film's_making": "The film is modelled by 8 cubic, periodic and stoichiometric cells of 168 atoms, with no surface and no hydrogen of their own. A learned potential cooled each from a melt, at 10 K/ps from 1,900 to 700 K, in a swollen box that it then released, which left it less dense, with wider voids. r²SCAN relaxed the cells to zero pressure, though a cube keeps a shear stress of about 1 GPa, and aged them: it put a vacancy (neutral, and +2) or a proton at each O, or a hydride beside each metal atom, relaxed, undid that and relaxed again, and kept any form that was over 0.04 eV lower with no O–O or metal–metal bond. A wider search can still find lower ones. A sputtered or ALD film isn't made so, and its structure may differ.", "known_errors": "At 34 sites r²SCAN's search was repeated with twice the effort and another seed. Of their 50 lowest barriers, 37 stayed within 0.05 eV. The rest moved by a median of 24%, and three several-fold, mostly as the defect began in another form. At the full cutoff and with opposite finite differences, 12 hops' r²SCAN prefactors moved by 0.08 of a decade (root mean square; 20%), but the harmonic approximation itself wasn't tested. Converged again in cells eight times as large, in r²SCAN at the lower cutoff, 61 barriers moved by 0.10 eV (root mean square; 12% of their mean), and most where the defect rearranges the film widely. Nine more had saddles whose filled level lay over r²SCAN's conduction edge or within 0.3 eV of it, and at least four of those ionised. Even with their electrons kept at the defect, the nine fell by 25% on average (17% in HSE06 at those structures), and two by over 75%. At the same structures, 31 r²SCAN barriers differed in VASP by 0.05 eV (root mean square; 6%). Against the RPA at the same structures, 36 barriers of defects with H were on average 12% lower in r²SCAN, and 7 to 8% in HSE06 and DD-PBE0, while HISS's scattered by 12%. For 24 of bare vacancies, the root mean square difference was 5% in HSE06 and DD-PBE0, 10% in r²SCAN and 14% in HISS. ", "lab_check": "We found no measurement of single hops in a film, or of H⁻'s, so only H⁺'s long-range diffusion was tested. For H⁺ in crystalline In₂O₃, HSE06's diffusivity at 450 °C was 6 times the measured one, within our bar of 30 times, but its activation energy was 44% (0.21 eV) too high, which misses our bar of 25%. In amorphous InGaZnO₄, HSE06's diffusivity (a geometric mean of eight cells) was off from four measured ones by a factor of 12 (from the logarithms' root mean square), within the bar of 30, being about 12 times too low at 100 °C and 19 times too high at 400. Its activation energy was 54% (0.44 eV) over the slope through those four, which misses the bar of 25%, and the other methods' were 46 to 68% over. The search was widened after the first comparison, in which HSE06 had a factor of 14 and 61%. The four are from one study, by way of a later paper's figure, of films rich in H whose ratio we took to be 1:1:1, and don't lie on one line: deuterium's slope up to 200 °C is 0.89 eV, and H's from 300 °C is 1.29. In crystalline ZnO, where we set no bar as measured slopes disagree, HSE06's diffusivity at 300 °C was about 85 times two measured ones, which traps may lower. Models of films' anneals and transistors' drift that were built on like calculations have missed their tests against measurements.", "cell": {"atoms": "In24 Ga24 Zn24 O96", "side_Å": 13.74, "film's_density_g/cm³": 4.75}, "site": "cell 7, site 130, an O that was chosen at random, apart from its cell's others", "charges": [{"charge": "+1", "start": {"hydrogen_is": "a hydroxyl", "hydrogen": [{"nearest_O_Å": 0.966, "next_O_Å": 2.37, "between_those_O_Å": 3.22, "nearest_O's_metals": "Ga at 1.81 Å (4 O), Zn at 1.98 Å (4 O)", "Bader_charge_e": 0.62}]}, "search": "14 relaxations at neighbouring places, 31 NEBs and 34 saddles", "hops": [{"hop": "the proton moves to another O", "saddles_on_the_way": 1, "H_moves_Å": [2.08], "film's_change": {"furthest_move": "Zn by 0.45 Å"}, "saddle": {"its_unstable_mode_moves_most": "H", "hydrogen": [{"nearest_O_Å": 1.234, "next_O_Å": 1.24, "between_those_O_Å": 2.39, "nearest_O's_metals": "Ga at 1.79 Å (4 O), Zn at 1.92 Å (4 O)", "Bader_charge_e": 0.64}], "atoms_within_3.5_Å_of_the_moving_H_xyz": "H 0.00 0.00 0.00; O -0.28 -1.16 0.31; O -0.06 1.22 0.21; Zn -0.77 -0.16 1.88; O -2.76 0.39 -0.68; In -1.75 2.24 -0.73; Ga -0.38 -2.92 0.63; O 0.64 -0.08 3.10; In 1.05 2.93 0.66; Zn 2.37 0.00 2.31", "imaginary_wavenumber_cm⁻¹": 1198}, "end": {"hydrogen_is": "a hydroxyl", "hydrogen": [{"nearest_O_Å": 0.979, "next_O_Å": 1.98, "between_those_O_Å": 2.69, "nearest_O's_metals": "In at 2.10 Å (5 O), In at 2.22 Å (5 O), Zn at 2.37 Å (4 O)", "Bader_charge_e": 0.63}]}, "end_over_the_start_eV": {"r²SCAN": 0.72, "HSE06": 0.75, "DD-PBE0": 0.8, "HISS": 0.82, "HSE06, relaxed": 0.75}, "barrier_eV": {"r²SCAN": 1.01, "HSE06": 1.07, "DD-PBE0": 1.17, "HISS": 1.22, "HSE06, relaxed": 1.07}, "barrier's_range_across_methods": {"eV": 0.21, "percent_of_their_mean": 19}, "zero-point_change_eV": -0.15, "rates": {"100 °C": {"prefactor_THz": 2000.0, "log10_of_the_rate_per_second": {"r²SCAN": 1.6, "HSE06": 0.8, "DD-PBE0": -0.4, "HISS": -1.2, "HSE06, relaxed": 0.9}, "range_in_decades": 2.8, "H's_rate_over_D's": 6.1}, "250 °C": {"prefactor_THz": 380.0, "log10_of_the_rate_per_second": {"r²SCAN": 4.8, "HSE06": 4.3, "DD-PBE0": 3.4, "HISS": 2.8, "HSE06, relaxed": 4.3}, "range_in_decades": 2.0, "H's_rate_over_D's": 3.6}, "400 °C": {"prefactor_THz": 170.0, "log10_of_the_rate_per_second": {"r²SCAN": 6.7, "HSE06": 6.2, "DD-PBE0": 5.5, "HISS": 5.1, "HSE06, relaxed": 6.2}, "range_in_decades": 1.6, "H's_rate_over_D's": 2.7}}}, {"hop": "the proton moves to another O", "saddles_on_the_way": 1, "at_the_highest": "a rearrangement on the way", "H_moves_Å": [1.69], "film's_change": {"furthest_move": "Zn by 1.21 Å", "move_over_0.5_Å": "1 Zn and 2 O", "bonds_broken": "2 Zn–O", "bonds_made": "1 In–O and 1 Zn–O"}, "saddle": {"its_unstable_mode_moves_most": "Zn", "hydrogen": [{"nearest_O_Å": 0.975, "next_O_Å": 2.6, "between_those_O_Å": 3.4, "nearest_O's_metals": "Ga at 1.94 Å (4 O), In at 2.34 Å (5 O), In at 2.37 Å (5 O)", "Bader_charge_e": 0.62}], "moving_O's_metals": "Ga at 1.75 Å (4 O), Zn at 1.87 Å (4 O)", "atoms_within_3.5_Å_of_the_moving_O_xyz": "O 0.00 0.00 0.00; Ga -0.43 -1.65 0.40; Zn -0.66 1.48 0.94; H -0.79 -0.34 -2.46; Zn 2.11 0.93 1.72; O -0.15 2.98 -0.19; O 1.09 -2.76 0.51; O 0.63 1.65 2.48; O -1.05 -2.71 -1.02; O 3.10 -0.25 0.75; O -1.63 -2.27 1.62; O -2.46 1.10 1.83; O -1.60 -0.56 -2.95", "imaginary_wavenumber_cm⁻¹": 107}, "end": {"hydrogen_is": "a hydroxyl", "hydrogen": [{"nearest_O_Å": 0.97, "next_O_Å": 2.65, "between_those_O_Å": 2.84, "nearest_O's_metals": "Ga at 1.95 Å (4 O), In at 2.31 Å (5 O), In at 2.35 Å (5 O)", "Bader_charge_e": 0.61}]}, "end_over_the_start_eV": {"r²SCAN": 0.72, "HSE06": 0.76, "DD-PBE0": 0.75, "HISS": 0.76, "HSE06, relaxed": 0.76}, "barrier_eV": {"r²SCAN": 1.12, "HSE06": 1.2, "DD-PBE0": 1.27, "HISS": 1.3, "HSE06, relaxed": 1.21}, "barrier's_range_across_methods": {"eV": 0.18, "percent_of_their_mean": 15}, "zero-point_change_eV": -0.01, "rates": {"100 °C": {"prefactor_THz": 6.6, "log10_of_the_rate_per_second": {"r²SCAN": -2.3, "HSE06": -3.5, "DD-PBE0": -4.3, "HISS": -4.8, "HSE06, relaxed": -3.5}, "range_in_decades": 2.5, "H's_rate_over_D's": 1.0}, "250 °C": {"prefactor_THz": 6.5, "log10_of_the_rate_per_second": {"r²SCAN": 2.0, "HSE06": 1.2, "DD-PBE0": 0.6, "HISS": 0.3, "HSE06, relaxed": 1.2}, "range_in_decades": 1.8, "H's_rate_over_D's": 1.0}, "400 °C": {"prefactor_THz": 6.4, "log10_of_the_rate_per_second": {"r²SCAN": 4.4, "HSE06": 3.8, "DD-PBE0": 3.3, "HISS": 3.0, "HSE06, relaxed": 3.8}, "range_in_decades": 1.4, "H's_rate_over_D's": 1.0}}}, {"hop": "the proton moves to another O", "saddles_on_the_way": 2, "at_the_highest": "a rearrangement on the way", "H_moves_Å": [3.68], "film's_change": {"furthest_move": "Zn by 1.35 Å", "move_over_0.5_Å": "2 Zn and 2 O", "bonds_broken": "3 Zn–O", "bonds_made": "1 In–O and 2 Zn–O"}, "saddle": {"its_unstable_mode_moves_most": "Zn", "hydrogen": [{"nearest_O_Å": 0.992, "next_O_Å": 1.73, "between_those_O_Å": 2.48, "nearest_O's_metals": "Ga at 1.88 Å (4 O), Zn at 1.90 Å (4 O)", "Bader_charge_e": 0.62}], "atoms_within_3.5_Å_of_the_moving_H_xyz": "H 0.00 0.00 0.00; O 0.56 0.74 0.35; O 0.09 -0.85 -1.50; Zn 2.05 0.11 -0.63; Zn -0.99 0.60 -1.98; Ga 0.37 1.07 2.19; O -2.55 0.29 -0.54; Ga -0.47 -2.52 -1.77; O 0.97 -0.44 3.00; O -1.46 1.33 2.56; In -2.71 1.86 0.93; O -0.20 2.18 -2.68", "imaginary_wavenumber_cm⁻¹": 65}, "end": {"hydrogen_is": "a hydroxyl", "hydrogen": [{"nearest_O_Å": 0.972, "next_O_Å": 2.33, "between_those_O_Å": 3.04, "nearest_O's_metals": "Ga at 1.91 Å (4 O), Zn at 1.96 Å (3 O)", "Bader_charge_e": 0.59}]}, "end_over_the_start_eV": {"r²SCAN": 0.96, "HSE06": 0.95, "DD-PBE0": 0.94, "HISS": 0.97, "HSE06, relaxed": 0.95}, "barrier_eV": {"r²SCAN": 1.17, "HSE06": 1.21, "DD-PBE0": 1.25, "HISS": 1.31, "HSE06, relaxed": 1.21}, "barrier's_range_across_methods": {"eV": 0.14, "percent_of_their_mean": 11}, "zero-point_change_eV": 0.0, "rates": {"100 °C": {"prefactor_THz": 3.8, "log10_of_the_rate_per_second": {"r²SCAN": -3.3, "HSE06": -3.8, "DD-PBE0": -4.3, "HISS": -5.2, "HSE06, relaxed": -3.8}, "range_in_decades": 1.9, "H's_rate_over_D's": 1.1}, "250 °C": {"prefactor_THz": 3.6, "log10_of_the_rate_per_second": {"r²SCAN": 1.2, "HSE06": 0.9, "DD-PBE0": 0.5, "HISS": -0.1, "HSE06, relaxed": 0.8}, "range_in_decades": 1.3, "H's_rate_over_D's": 1.1}, "400 °C": {"prefactor_THz": 3.4, "log10_of_the_rate_per_second": {"r²SCAN": 3.7, "HSE06": 3.4, "DD-PBE0": 3.2, "HISS": 2.7, "HSE06, relaxed": 3.4}, "range_in_decades": 1.0, "H's_rate_over_D's": 1.1}}}]}, {"charge": "−1", "start": {"hydrogen_is": "H on metal", "hydrogen": [{"nearest_O_Å": 2.756, "its_metals": "In at 1.80 Å (4 O)", "Bader_charge_e": -0.44}]}, "search": "64 relaxations at neighbouring places, 29 NEBs and 41 saddles", "ionising": "It can give electrons to the conduction band, as it becomes a hydroxyl. In r²SCAN the lowest such way found has its top 1.38 eV over the start. That is only an upper bound, and has no rate, since the band lies well over its true edge at this k-point.", "hops": [{"hop": "H moves among the metals, but ends on the same ones", "saddles_on_the_way": 1, "H_moves_Å": [3.38], "film's_change": {"furthest_move": "In by 0.88 Å", "move_over_0.5_Å": "1 In, 2 O and 1 Zn"}, "saddle": {"its_unstable_mode_moves_most": "H", "hydrogen": [{"nearest_O_Å": 2.291, "its_metals": "In at 1.76 Å (4 O)", "Bader_charge_e": -0.41}], "atoms_within_3.5_Å_of_the_moving_H_xyz": "H 0.00 0.00 0.00; In 0.19 -1.74 -0.16; O 0.03 1.27 1.91; Ga -0.40 2.25 0.38; O -0.55 1.89 -1.40; O -0.72 -1.48 -2.04; Zn -0.60 0.31 -2.60; O 0.09 -1.96 1.96; Ga -0.08 -0.38 2.82; O 2.25 -2.18 -0.04", "imaginary_wavenumber_cm⁻¹": 210}, "end": {"hydrogen_is": "H on metal", "hydrogen": [{"nearest_O_Å": 2.776, "its_metals": "In at 1.75 Å (4 O)", "Bader_charge_e": -0.38}]}, "end_over_the_start_eV": {"r²SCAN": -0.21, "HSE06": -0.21, "DD-PBE0": -0.2, "HISS": -0.19, "HSE06, relaxed": -0.21}, "barrier_eV": {"r²SCAN": 0.22, "HSE06": 0.21, "DD-PBE0": 0.23, "HISS": 0.23, "HSE06, relaxed": 0.21}, "barrier's_range_across_methods": {"eV": 0.03, "percent_of_their_mean": 12}, "zero-point_change_eV": 0.01, "rates": {"100 °C": {"prefactor_THz": 0.83, "log10_of_the_rate_per_second": {"r²SCAN": 9.0, "HSE06": 9.1, "DD-PBE0": 8.9, "HISS": 8.8, "HSE06, relaxed": 9.1}, "range_in_decades": 0.4, "H's_rate_over_D's": 1.1}, "250 °C": {"prefactor_THz": 0.92, "log10_of_the_rate_per_second": {"r²SCAN": 9.9, "HSE06": 10.0, "DD-PBE0": 9.8, "HISS": 9.7, "HSE06, relaxed": 10.0}, "range_in_decades": 0.3, "H's_rate_over_D's": 1.2}, "400 °C": {"prefactor_THz": 0.97, "log10_of_the_rate_per_second": {"r²SCAN": 10.4, "HSE06": 10.4, "DD-PBE0": 10.3, "HISS": 10.2, "HSE06, relaxed": 10.4}, "range_in_decades": 0.2, "H's_rate_over_D's": 1.2}}}, {"hop": "from H on metal to a hydroxyl", "saddles_on_the_way": 1, "H_moves_Å": [1.84], "film's_change": {"furthest_move": "In by 2.02 Å", "move_over_0.5_Å": "1 In and 2 O", "bonds_broken": "1 In–O"}, "saddle": {"its_unstable_mode_moves_most": "H", "hydrogen": [{"nearest_O_Å": 1.485, "its_metals": "In at 1.80 Å (4 O)", "Bader_charge_e": -0.05}], "atoms_within_3.5_Å_of_the_moving_H_xyz": "H 0.00 0.00 0.00; O 0.70 -1.08 0.74; In -1.74 -0.46 0.03; In 2.52 -0.04 0.57; Ga 0.31 -2.79 0.11; O -1.93 -0.69 2.12; O -1.50 -2.65 -0.20; O 2.71 -0.08 -1.54; O -2.87 -0.18 -1.70", "imaginary_wavenumber_cm⁻¹": 1275}, "end": {"hydrogen_is": "a hydroxyl", "hydrogen": [{"nearest_O_Å": 0.988, "next_O_Å": 1.84, "between_those_O_Å": 2.79, "nearest_O's_metals": "Ga at 1.89 Å (4 O), In at 2.15 Å (5 O)", "Bader_charge_e": 0.62}], "trapped_electrons": {"of_the_highest_filled_level": "In with 3 O has 52% (and gains 1.01 e)"}}, "end_over_the_start_eV": {"r²SCAN": -0.67, "HSE06": -0.73, "DD-PBE0": -0.6, "HISS": -0.55, "HSE06, relaxed": -0.75}, "barrier_eV": {"r²SCAN": 1.68, "HSE06": 1.81, "DD-PBE0": 2.01, "HISS": 2.15, "HSE06, relaxed": 1.79}, "barrier's_range_across_methods": {"eV": 0.48, "percent_of_their_mean": 25}, "zero-point_change_eV": -0.09, "rates": {"100 °C": {"prefactor_THz": 1200.0, "log10_of_the_rate_per_second": {"DD-PBE0": -12.0, "HISS": -14.0, "HSE06, relaxed": -9.1}, "range_in_decades": 4.9, "H's_rate_over_D's": 3.3}, "250 °C": {"prefactor_THz": 400.0, "log10_of_the_rate_per_second": {"DD-PBE0": -4.7, "HISS": -6.2, "HSE06, relaxed": -2.7}, "range_in_decades": 3.5, "H's_rate_over_D's": 2.0}, "400 °C": {"prefactor_THz": 270.0, "log10_of_the_rate_per_second": {"DD-PBE0": -0.6, "HISS": -1.7, "HSE06, relaxed": 1.0}, "range_in_decades": 2.7, "H's_rate_over_D's": 1.7}}, "notes": ["At the saddle, in r²SCAN and HSE06, the highest filled level lies over the conduction edge or within 0.3 eV of it, so in a larger cell the band may take its electrons.", "At the end, in r²SCAN and HSE06, the highest filled level lies over the conduction edge or within 0.3 eV of it, so in a larger cell the band may take its electrons."]}]}], "note_on_the_runs": "A run of rough relaxations has up to four, with the time of all and the steps of the longest.", "run_times": ["rough r²SCAN relaxations of a search, in our DFT code, 22 runs (169 atoms): 194 to 810 s each on 8 vCPUs (AMD EPYC, Intel Xeon).", "rough r²SCAN bands, with their saddles and descents, in our DFT code, 60 runs (169 atoms): 144 to 2,876 s each on 8 vCPUs (AMD EPYC, Intel Xeon).", "r²SCAN saddle search and single point, in our DFT code, 6 runs (169 atoms): 281 to 563 s each on 8 vCPUs (AMD EPYC).", "single points in HSE06, DD-PBE0, HISS, with the search for lower states, in our DFT code, 10 runs (169 atoms): 40 to 122 s each on one H200.", "HSE06 saddle search and single point, in our DFT code, 5 runs (169 atoms): 34 to 47 s each on one H200.", "r²SCAN relaxation and single point, in our DFT code, 5 runs (169 atoms): 191 to 324 s each on 8 vCPUs (AMD EPYC, Intel Xeon).", "HSE06 relaxation and single point, in our DFT code, 5 runs (169 atoms): 23 to 32 s each on one H200.", "the whole cell's rough r²SCAN force constants, by finite differences, in our DFT code, 7 runs (169 atoms): 192 to 218 s each on one H200."]}